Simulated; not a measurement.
{"series": "S in place of P at the dislocations of BP", "what_changes": "the dislocation", "about": "These values are gathered from the members' own records, and the series may have further members that aren't given here. A pair of members is compared in the methods that have both. The methods disagree on it if two put it in opposite orders, each by more than any stated margin, and it's otherwise too close to tell if one is within that margin. Signs are counted likewise. A percentage is null where the mean size is within the margin. Agreement between methods doesn't show that they're right.", "quantities": [{"quantity": "the binding energy at the best place found, with the Fermi level at mid-gap unless a note says otherwise, in eV (positive for attraction)", "methods_and_checks": ["Plane-wave PAW DFT, on periodic arrays of dislocations 1 to 4 nm apart. r²SCAN relaxed the structures, and the other methods are single points. This kind of calculation missed its small check against measurements. In Si, r²SCAN binds neutral O 44% and neutral B 90% more strongly than measured, and neutral Au 53% more weakly, though measurements average over sites. A weaker check of sites, mostly against images of nitride alloys, passed with 9 of 10: in eight cases in GaN, AlN and diamond (four from one experiment) r²SCAN puts the solute on the observed side of the core, as its size alone would, and in GaN it picks the dislocation that gathers more Al, but not the one that gathers more Mg. Binding energies in other hosts, and the charge levels, are unchecked."], "members": [{"member": "30° Shockley partial (B core)", "note": "Its charge is +1 at the core and +1 in the perfect crystal. Its record lists doubts."}, {"member": "30° Shockley partial (P core)", "note": "Its charge is −1 at the core and +1 in the perfect crystal. Its record lists doubts.", "r²SCAN": 1.01, "HSE06": 0.85, "dielectric-dependent r²SCAN hybrid": 0.98}]}]}